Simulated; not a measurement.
{"formula": "BaRuO3", "space_group": "Pm-3m", "property": "orbital make-up of the electronic states", "method": {"name": "r²SCAN, with Löwdin's projections of the states", "program": "our DFT code", "known_error": "In our tests on 61 crystals, our DFT code and VASP agreed within 0.05 eV on a centre and 1 point on a share nine times in ten, but another choice of orbitals often changes a share by 10 to 60% of itself, and typically moves a centre by 0.1 eV, or by 0.3 for an early metal's d and 0.7 for a metal's p."}, "notes": ["Our DFT code projects the states on free atoms' orbitals, made orthogonal by Löwdin's method, and our own script averages over energy, so counts and shares are approximate.", "A shell's centre is the mean energy of the middle 80% of its filled states, over all its element's atoms, and its marks are the means around their 10% and 90% points. Its count includes its share of the bonds, so a formally empty shell has one too.", "What a shell has below the lowest energy that is counted, as in the 2s bands of N, O and F, is left out, so its count can be short.", "Energies are from the Fermi level, and states are counted down to −12 eV, or −17 for Ba 5p. A shell may have gaps between its marks, so its centre is a mean and needn't be a level. Weight in a distant band can pull a mark far out, and the centre too.", "Densities of states are of both spins, and are converged to about 5%, except beside narrow peaks and in dips. Those at the Fermi level are averaged over about 0.1 eV, so beside a steep edge they take in its tail.", "The rest of the states lies in shells that aren't named, such as most elements' outer s, or in no orbital, as between the atoms. Most metals' empty p shells aren't projected on, so their neighbours' counts and shares take in part of that weight.", "The empty d shell of Ba is projected on for the shares, and not for the counts.", "The d shell of Ba is wide enough to take in part of the neighbours' states, so its weight at the Fermi level can be too high.", "These states are calculated without spin–orbit coupling, which would split Ba 5p.", "The remaining notes are on the crystal's structure and ground state.", "Without a U, r²SCAN can turn an insulating oxide or halide with moments into a metal.", "r²SCAN can give a metal moments that are too large, or that the real one lacks, and can choose the wrong order."], "caution": "The crystal's structure or ground state is in some doubt; see the notes after the results.", "structure": {"cell": {"a": 4.014}, "sites": [["Ba", "1a", 0, 0, 0], ["Ru", "1b", 0.5, 0.5, 0.5], ["O", "3c", 0, 0.5, 0.5]], "relaxed_in": "r²SCAN", "starting_structure": "a calculated one from the Materials Project"}, "values": {"filled_shells": {"Ba 5p": {"electrons_per_atom": 5.9, "centre_eV": -11.97, "lower_mark_eV": -12.3, "upper_mark_eV": -10.0}, "Ru 4d": {"electrons_per_atom": 5.9, "centre_eV": -4.06, "lower_mark_eV": -7.2, "upper_mark_eV": -0.6}, "O 2p": {"electrons_per_atom": 5.0, "centre_eV": -4.18, "lower_mark_eV": -6.8, "upper_mark_eV": -1.8}}, "states_at_the_fermi_level_per_eV_per_atom": 0.25, "mean_states_per_eV_per_atom_in_ranges_from_the_fermi_level": {"−1.5 to 0 eV": 0.4, "−0.3 to 0 eV": 0.24, "0 to 0.3 eV": 0.29, "0 to 1.5 eV": 0.4}, "shares_at_the_fermi_level_percent": {"Ru 4d": 67, "O 2p": 27, "Ba 5d": 2, "the rest": 4}, "states_at_the_fermi_level_per_eV_per_atom_of_its_element": {"Ba 5d": 0.023, "Ru 4d": 0.83, "O 2p": 0.11}}, "ground_state": {"method": "r²SCAN", "program": "our DFT code", "energy_above_hull_meV_per_atom": 31, "magnetic_order": "ferromagnetic"}, "notes_on_the_results": {"notes": ["Within 1.5 eV of the Fermi level the density of states, per eV and atom and averaged over about 0.1 eV, is highest (0.73) at −0.95 eV. It stays above half of that from −1.33 to −0.63 eV. Within 1.5 eV of the Fermi level it is lowest (0.18) at the upper end of that range.", "The remaining notes are on the crystal's structure and ground state.", "The crystal lies 31 meV per atom above another structure of this formula, one from the Materials Project in space group P6_3/mmc.", "The ground state leaves out spin–orbit coupling, which is strong on Ru, and can change or remove the moments, and with them the order and any gap."]}, "run_times": {"this_property": ["Our DFT code, r²SCAN single point with density of states, 4 runs (5 atoms, 16×16×16 k-mesh for the density of states, spin-polarised): from 17 s (9×9×9 k-mesh) to 38 s (13×13×13 k-mesh) on 4 vCPUs (AMD EPYC), summing to 1.9 min.", "Of these, the runs added for the analysis of the shells (methods run: r²SCAN) used 3.6 vCPU-minutes.", "Of these, the runs added for the analysis of the Fermi level (methods run: r²SCAN) used 3.8 vCPU-minutes.", "A calculation may also rest on runs that weren't added for it."]}}